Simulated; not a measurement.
{"material": "amorphous SnTiO₄ on 4H-SiC", "family": "amorphous insulators on GaN and silicon carbide", "design": {"channel": "4H-SiC", "host": "Ti", "guest": "Sn", "share": 0.5, "nitrogen": 0}, "what": "one cell of amorphous SnTiO₄", "formula": "Sn18Ti18O72", "method": "Quenched from the melt with the learned potential PET-MAD, which also gave the vibrations, and relaxed with its cell in r²SCAN (our DFT code). The gap with vibrations is from one snapshot, so its difference from the gap at rest is noisy. A gap is at Γ. It passes over one filled level for every 20 anions, and up to as many empty ones that are spread over fewer than ten atoms. The optical permittivity is from r²SCAN in VASP.", "check_against_measurements": {"summary": "Barriers for holes were compared with 18 photoemission values from three groups, mostly of simple oxides on GaN. A change of insulator within one group's values was 0.63 eV off, against 1.03 eV for predicting no change, but among the metal oxides alone it was hardly better than predicting no change. Barriers for electrons failed the same check (1.6 eV off, no better than no change), and oxynitrides, the interface's own dipole and the other properties are unchecked.", "properties": {"barrier for holes": {"bar": "missed, with an error in a change of 0.63 eV, where 0.5 was allowed and predicting no change gives 1.03", "least_change_taken_as_resolved": "0.65 eV"}}, "failed": {"barrier for electrons": "an error in a change of 1.63 eV, against a bar of 0.50 and 1.60 for predicting no change"}}, "known_limit": "Against 12 measured cases on GaN and SiC, ten of this method's conduction edges were within about 0.8 eV, as often high as low. MgO's was about 3 eV too low, and that of an oxide of Al and Ti 1.5 eV too high. So a change in the barrier for electrons between insulators was no better than predicting none.", "caveats": ["By our own rule, a cell is partly crystallised if its cations' strongest Bragg peak is over half a perfect crystal's. Glassy ones have 0.15 to 0.4 of it, and some lie between.", "The hybrid's gaps of these glasses can miss those of real films by about 2 eV either way. Silica's is 9.9 eV against a measured 8.9 (Afanas'ev and Stesmans, 2000), and MgO's barriers on GaN are 2.3 eV for holes and 0.1 for electrons, against a measured 1.2 and 2.8 (Supardan and colleagues, 2019)."], "quench_ps": 14.4, "partly_crystallised": false, "density_g_cm3": 4.577, "optical_permittivity_zz": 4.108, "gap_ev": {"r2scan": 2.759, "hse06": 3.814, "dielectric_dependent_pbe0": 4.502, "dielectric_dependent_pbe0_with_vibrations": 4.315}, "cations": {"Sn": {"anions_around": 5.333, "median_bond_angstrom": 2.039}, "Ti": {"anions_around": 5.556, "median_bond_angstrom": 1.949}}, "largest_force_left_ev_angstrom": 0.032, "structure_from_learned_potential": {"lattice_angstrom": [[11.464, 0.0, 0.0], [0.0, 11.464, 0.0], [0.0, 0.0, 11.464]], "sites_fractional": [["O", 0.4827, 0.5989, 0.0787], ["O", 0.4007, 0.1145, 0.9175], ["Sn", 0.2215, 0.802, 0.3248], ["O", 0.0934, 0.6705, 0.6493], ["O", 0.7979, 0.3253, 0.3835], ["O", 0.9637, 0.3802, 0.9761], ["O", 0.1618, 0.9283, 0.6023], ["O", 0.8411, 0.9011, 0.2184], ["O", 0.0247, 0.803, 0.9295], ["Ti", 0.3028, 0.0666, 0.2892], ["O", 0.33, 0.8283, 0.4738], ["Ti", 0.7045, 0.851, 0.1487], ["O", 0.5213, 0.5313, 0.6722], ["O", 0.0262, 0.3279, 0.2055], ["O", 0.6645, 0.5167, 0.9101], ["O", 0.7464, 0.9167, 0.7217], ["O", 0.2728, 0.6945, 0.0152], ["O", 0.8063, 0.9865, 0.5302], ["Ti", 0.1765, 0.3259, 0.1577], ["O", 0.3841, 0.3733, 0.6228], ["O", 0.8599, 0.1204, 0.8226], ["O", 0.7021, 0.6845, 0.2157], ["Ti", 0.8108, 0.0895, 0.6682], ["Sn", 0.6908, 0.5796, 0.0687], ["Ti", 0.4669, 0.9893, 0.016], ["Sn", 0.1238, 0.3627, 0.6263], ["O", 0.6099, 0.4844, 0.3693], ["O", 0.0041, 0.0219, 0.1096], ["Ti", 0.0295, 0.1481, 0.7605], ["O", 0.8061, 0.9329, 0.982], ["Ti", 0.0139, 0.9392, 0.2336], ["Ti", 0.9934, 0.9203, 0.5361], ["Ti", 0.9317, 0.6713, 0.9117], ["Sn", 0.3168, 0.5613, 0.129], ["Sn", 0.8334, 0.3905, 0.5398], ["O", 0.865, 0.6196, 0.0399], ["O", 0.2852, 0.6455, 0.2815], ["O", 0.2009, 0.4444, 0.7561], ["O", 0.0909, 0.5674, 0.3908], ["Sn", 0.6688, 0.589, 0.7516], ["O", 0.2809, 0.4276, 0.2461], ["O", 0.5803, 0.9144, 0.5206], ["Ti", 0.8941, 0.0675, 0.983], ["Sn", 0.2461, 0.0834, 0.5978], ["O", 0.5903, 0.2374, 0.2277], ["O", 0.575, 0.9902, 0.8745], ["O", 0.9832, 0.4605, 0.5882], ["Sn", 0.2336, 0.759, 0.6045], ["Sn", 0.6926, 0.8499, 0.8708], ["O", 0.1641, 0.9744, 0.2955], ["Sn", 0.2234, 0.118, 0.9434], ["O", 0.5428, 0.2889, 0.7728], ["O", 0.3275, 0.7129, 0.7442], ["Sn", 0.3452, 0.5327, 0.7054], ["O", 0.9518, 0.9822, 0.3833], ["O", 0.1803, 0.4739, 0.0526], ["O", 0.2538, 0.9675, 0.0213], ["O", 0.2016, 0.3783, 0.4738], ["Ti", 0.5373, 0.3682, 0.6361], ["Ti", 0.7802, 0.9551, 0.3688], ["O", 0.0857, 0.791, 0.4416], ["O", 0.3879, 0.5286, 0.8742], ["O", 0.7127, 0.4382, 0.6526], ["O", 0.0966, 0.7981, 0.1849], ["O", 0.2359, 0.1863, 0.2074], ["O", 0.6473, 0.1154, 0.6592], ["Ti", 0.233, 0.511, 0.3999], ["Sn", 0.99, 0.6389, 0.5151], ["O", 0.3664, 0.8856, 0.2672], ["O", 0.2911, 0.592, 0.5381], ["O", 0.8303, 0.1805, 0.0706], ["O", 0.6632, 0.7596, 0.0205], ["O", 0.1913, 0.2758, 0.9955], ["Ti", 0.5717, 0.0799, 0.2302], ["O", 0.8033, 0.7029, 0.8147], ["Sn", 0.1612, 0.8232, 0.0239], ["Sn", 0.688, 0.6399, 0.3893], ["O", 0.0486, 0.0895, 0.9131], ["Sn", 0.8784, 0.3408, 0.1169], ["O", 0.9087, 0.7942, 0.5801], ["Sn", 0.5644, 0.0956, 0.5056], ["O", 0.6221, 0.9029, 0.2807], ["O", 0.2046, 0.1065, 0.7702], ["O", 0.2762, 0.1189, 0.4343], ["O", 0.4692, 0.0521, 0.3651], ["Ti", 0.0961, 0.4249, 0.9099], ["O", 0.5758, 0.2758, 0.4897], ["O", 0.4266, 0.0736, 0.1557], ["Ti", 0.4798, 0.8557, 0.3909], ["O", 0.0414, 0.3041, 0.7823], ["O", 0.8568, 0.227, 0.6099], ["O", 0.6899, 0.0915, 0.3689], ["O", 0.9723, 0.0234, 0.6609], ["O", 0.8382, 0.5656, 0.4529], ["O", 0.5696, 0.7334, 0.8099], ["O", 0.1071, 0.1911, 0.6], ["Sn", 0.434, 0.6859, 0.9178], ["O", 0.4217, 0.087, 0.6313], ["O", 0.7633, 0.8011, 0.4187], ["Sn", 0.5136, 0.1223, 0.7805], ["O", 0.6861, 0.685, 0.5968], ["O", 0.0346, 0.563, 0.8666], ["O", 0.5295, 0.7139, 0.393], ["Ti", 0.7266, 0.8357, 0.5837], ["O", 0.4441, 0.8423, 0.9929], ["O", 0.6168, 0.9939, 0.0932], ["Ti", 0.6468, 0.3357, 0.3432], ["O", 0.7388, 0.4303, 0.1603]]}, "structure_after_r2scan": {"lattice_angstrom": [[11.517, -0.082, -0.037], [-0.082, 11.422, -0.058], [-0.037, -0.058, 11.449]], "sites_fractional": [["O", 0.4711, 0.6005, 0.0839], ["O", 0.4033, 0.1167, 0.9185], ["Sn", 0.2161, 0.8025, 0.3258], ["O", 0.0926, 0.676, 0.6455], ["O", 0.7955, 0.324, 0.3869], ["O", 0.9629, 0.382, 0.9746], ["O", 0.1611, 0.9279, 0.5958], ["O", 0.8382, 0.9049, 0.2183], ["O", 0.0319, 0.8137, 0.9179], ["Ti", 0.3036, 0.0655, 0.2904], ["O", 0.3274, 0.8257, 0.4731], ["Ti", 0.702, 0.8522, 0.1496], ["O", 0.5197, 0.5305, 0.6714], ["O", 0.0311, 0.3206, 0.2062], ["O", 0.6658, 0.5195, 0.911], ["O", 0.7463, 0.917, 0.7224], ["O", 0.2684, 0.6953, 0.0127], ["O", 0.8064, 0.9856, 0.5313], ["Ti", 0.18, 0.3232, 0.1577], ["O", 0.3819, 0.369, 0.6258], ["O", 0.8647, 0.1207, 0.8244], ["O", 0.7069, 0.6826, 0.2151], ["Ti", 0.8118, 0.0909, 0.6702], ["Sn", 0.7131, 0.5827, 0.0646], ["Ti", 0.4653, 0.9899, 0.0164], ["Sn", 0.1197, 0.363, 0.626], ["O", 0.6114, 0.4802, 0.3723], ["O", 0.0055, 0.0195, 0.1113], ["Ti", 0.0329, 0.1461, 0.7633], ["O", 0.8071, 0.9324, 0.9801], ["Ti", 0.0125, 0.9378, 0.2357], ["Ti", 0.9915, 0.9209, 0.5348], ["Ti", 0.9388, 0.6807, 0.899], ["Sn", 0.3094, 0.5647, 0.131], ["Sn", 0.8311, 0.3926, 0.5424], ["O", 0.8778, 0.6376, 0.0333], ["O", 0.277, 0.6464, 0.2835], ["O", 0.1989, 0.4474, 0.7548], ["O", 0.0875, 0.5639, 0.3904], ["Sn", 0.667, 0.5898, 0.7507], ["O", 0.2788, 0.4276, 0.2479], ["O", 0.5795, 0.9101, 0.5182], ["Ti", 0.8981, 0.0656, 0.9833], ["Sn", 0.2459, 0.0851, 0.5974], ["O", 0.5924, 0.238, 0.2282], ["O", 0.5729, 0.9889, 0.8746], ["O", 0.9815, 0.4623, 0.5899], ["Sn", 0.2371, 0.7591, 0.6073], ["Sn", 0.6906, 0.8503, 0.8708], ["O", 0.1627, 0.9758, 0.2988], ["Sn", 0.2276, 0.1207, 0.9443], ["O", 0.5461, 0.289, 0.7742], ["O", 0.3285, 0.7135, 0.7455], ["Sn", 0.3451, 0.532, 0.7052], ["O", 0.9497, 0.985, 0.3847], ["O", 0.1746, 0.4756, 0.0558], ["O", 0.2597, 0.9692, 0.0192], ["O", 0.1968, 0.3756, 0.4735], ["Ti", 0.5346, 0.3666, 0.6378], ["Ti", 0.778, 0.9561, 0.3706], ["O", 0.0725, 0.792, 0.4315], ["O", 0.3889, 0.5258, 0.8728], ["O", 0.7105, 0.4393, 0.6535], ["O", 0.095, 0.7992, 0.1808], ["O", 0.2388, 0.1824, 0.2019], ["O", 0.6472, 0.1113, 0.6613], ["Ti", 0.2291, 0.509, 0.4009], ["Sn", 0.9891, 0.6406, 0.5113], ["O", 0.3612, 0.8854, 0.2674], ["O", 0.2891, 0.5905, 0.5387], ["O", 0.8331, 0.177, 0.0724], ["O", 0.6637, 0.7585, 0.0207], ["O", 0.1951, 0.2799, 0.9931], ["Ti", 0.5729, 0.0793, 0.2311], ["O", 0.8028, 0.7031, 0.8088], ["Sn", 0.1627, 0.8264, 0.0225], ["Sn", 0.6863, 0.6384, 0.3888], ["O", 0.0532, 0.0895, 0.9161], ["Sn", 0.8853, 0.3372, 0.1173], ["O", 0.9062, 0.7939, 0.5816], ["Sn", 0.5612, 0.0903, 0.5093], ["O", 0.6191, 0.901, 0.2803], ["O", 0.2062, 0.1051, 0.7709], ["O", 0.2798, 0.1227, 0.4351], ["O", 0.469, 0.0483, 0.3661], ["Ti", 0.0962, 0.4274, 0.91], ["O", 0.572, 0.2716, 0.4939], ["O", 0.428, 0.0721, 0.1577], ["Ti", 0.4779, 0.8519, 0.3884], ["O", 0.0417, 0.3037, 0.7824], ["O", 0.8541, 0.2291, 0.6111], ["O", 0.6867, 0.0914, 0.3731], ["O", 0.9724, 0.025, 0.6608], ["O", 0.8367, 0.5659, 0.4537], ["O", 0.568, 0.7311, 0.8119], ["O", 0.1075, 0.19, 0.6015], ["Sn", 0.4357, 0.6816, 0.925], ["O", 0.421, 0.0837, 0.6339], ["O", 0.7629, 0.8011, 0.417], ["Sn", 0.5151, 0.1223, 0.7823], ["O", 0.6814, 0.6829, 0.5908], ["O", 0.0367, 0.566, 0.8642], ["O", 0.527, 0.7097, 0.3871], ["Ti", 0.7304, 0.8327, 0.585], ["O", 0.4469, 0.8411, 0.9966], ["O", 0.618, 0.9965, 0.0936], ["Ti", 0.6435, 0.3293, 0.3517], ["O", 0.7547, 0.4363, 0.1551]]}, "run_times": ["r²SCAN and HSE06 on the channel's crystal in our DFT code (8 atoms): 8 s on 16 vCPUs (Intel Xeon).", "melt, quench and vibrations of the glass with PET-MAD, 6 runs (108 atoms): 1,410 to 3,450 s each on 4 vCPUs (AMD EPYC).", "r²SCAN relaxation of the glass in our DFT code, 6 runs (108 atoms): 297 to 1,171 s each on 16 vCPUs (Intel Xeon).", "levels of the glass in our DFT code, once with HSE06 and twice with dielectric-dependent PBE0, 6 runs (108 atoms): 498 to 1,029 s each on 16 vCPUs (Intel Xeon).", "melt and quench of the insulator on the channel with PET-MAD, 10 runs (282 atoms): 1,013 to 1,596 s each on 16 vCPUs (AMD EPYC, Intel Xeon).", "r²SCAN relaxation of the stack in our DFT code, 10 runs (378 atoms): 293 to 810 s each on 16 vCPUs (Intel Xeon)."]}